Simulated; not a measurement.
{"material": "amorphous Si₀.₇Ta₀.₃O₂.₁₅ on GaN", "family": "amorphous insulators on GaN and silicon carbide", "design": {"channel": "GaN", "host": "Si", "guest": "Ta", "share": 0.3, "nitrogen": 0}, "what": "one cell of amorphous Si₀.₇Ta₀.₃O₂.₁₅", "formula": "Ta10O73Si24", "method": "Quenched from the melt with the learned potential PET-MAD, which also gave the vibrations, and relaxed with its cell in r²SCAN (our DFT code). The gap with vibrations is from one snapshot, so its difference from the gap at rest is noisy. A gap is at Γ. It passes over one filled level for every 20 anions, and up to as many empty ones that are spread over fewer than ten atoms. The optical permittivity is from r²SCAN in VASP.", "check_against_measurements": {"summary": "Barriers for holes were compared with 18 photoemission values from three groups, mostly of simple oxides on GaN. A change of insulator within one group's values was 0.63 eV off, against 1.03 eV for predicting no change, but among the metal oxides alone it was hardly better than predicting no change. Barriers for electrons failed the same check (1.6 eV off, no better than no change), and oxynitrides, the interface's own dipole and the other properties are unchecked.", "properties": {"barrier for holes": {"bar": "missed, with an error in a change of 0.63 eV, where 0.5 was allowed and predicting no change gives 1.03", "least_change_taken_as_resolved": "0.65 eV"}}, "failed": {"barrier for electrons": "an error in a change of 1.63 eV, against a bar of 0.50 and 1.60 for predicting no change"}}, "known_limit": "Against 12 measured cases on GaN and SiC, ten of this method's conduction edges were within about 0.8 eV, as often high as low. MgO's was about 3 eV too low, and that of an oxide of Al and Ti 1.5 eV too high. So a change in the barrier for electrons between insulators was no better than predicting none.", "caveats": ["By our own rule, a cell is partly crystallised if its cations' strongest Bragg peak is over half a perfect crystal's. Glassy ones have 0.15 to 0.4 of it, and some lie between.", "The hybrid's gaps of these glasses can miss those of real films by about 2 eV either way. Silica's is 9.9 eV against a measured 8.9 (Afanas'ev and Stesmans, 2000), and MgO's barriers on GaN are 2.3 eV for holes and 0.1 for electrons, against a measured 1.2 and 2.8 (Supardan and colleagues, 2019)."], "quench_ps": 13.8, "partly_crystallised": false, "density_g_cm3": 3.8, "optical_permittivity_zz": 2.683, "gap_ev": {"r2scan": 4.712, "hse06": 5.861, "dielectric_dependent_pbe0": 7.858, "dielectric_dependent_pbe0_with_vibrations": 7.887}, "cations": {"Si": {"anions_around": 4.0, "median_bond_angstrom": 1.617}, "Ta": {"anions_around": 5.1, "median_bond_angstrom": 1.935}}, "largest_force_left_ev_angstrom": 0.044, "structure_from_learned_potential": {"lattice_angstrom": [[11.697, 0.0, 0.0], [0.0, 11.697, 0.0], [0.0, 0.0, 11.697]], "sites_fractional": [["O", 0.0745, 0.8017, 0.7386], ["O", 0.6946, 0.2443, 0.5821], ["O", 0.8498, 0.6208, 0.7163], ["O", 0.5094, 0.2115, 0.2049], ["O", 0.6727, 0.6941, 0.9744], ["O", 0.8301, 0.8401, 0.8808], ["Si", 0.0524, 0.823, 0.6041], ["Si", 0.4215, 0.6467, 0.3605], ["Ta", 0.5614, 0.9371, 0.1547], ["Si", 0.9726, 0.3697, 0.2299], ["Si", 0.1793, 0.1204, 0.7876], ["Si", 0.1896, 0.6592, 0.2401], ["Si", 0.6163, 0.4722, 0.3167], ["O", 0.1397, 0.5866, 0.3473], ["O", 0.9125, 0.2431, 0.2356], ["O", 0.204, 0.9822, 0.7801], ["Si", 0.9053, 0.503, 0.6655], ["O", 0.9671, 0.4237, 0.106], ["O", 0.9035, 0.439, 0.3283], ["Ta", 0.9422, 0.4491, 0.9415], ["O", 0.5169, 0.7891, 0.1145], ["O", 0.5073, 0.4713, 0.85], ["O", 0.2648, 0.9217, 0.9851], ["Si", 0.1974, 0.5807, 0.9834], ["O", 0.9198, 0.632, 0.2261], ["O", 0.6418, 0.4082, 0.4385], ["O", 0.4362, 0.6879, 0.6778], ["O", 0.0787, 0.9589, 0.5751], ["O", 0.0233, 0.9259, 0.947], ["O", 0.0571, 0.1431, 0.7297], ["Ta", 0.3312, 0.065, 0.9872], ["Si", 0.7608, 0.2114, 0.9396], ["O", 0.9351, 0.013, 0.1551], ["Ta", 0.7763, 0.6969, 0.8466], ["O", 0.4829, 0.0188, 0.0396], ["O", 0.4466, 0.0119, 0.2602], ["O", 0.9124, 0.8277, 0.3381], ["O", 0.1929, 0.5879, 0.122], ["Si", 0.5401, 0.703, 0.0079], ["O", 0.4222, 0.4664, 0.6356], ["O", 0.3094, 0.1382, 0.1308], ["O", 0.8481, 0.3164, 0.9504], ["O", 0.4159, 0.1087, 0.8529], ["Si", 0.8551, 0.7732, 0.4551], ["O", 0.1174, 0.1266, 0.3], ["O", 0.7212, 0.7982, 0.4707], ["O", 0.6551, 0.0384, 0.671], ["O", 0.9175, 0.8156, 0.57], ["Si", 0.3668, 0.589, 0.6167], ["O", 0.1046, 0.3502, 0.2727], ["O", 0.497, 0.8931, 0.726], ["Si", 0.604, 0.8459, 0.4154], ["O", 0.4965, 0.5793, 0.0491], ["O", 0.3286, 0.2085, 0.3438], ["Ta", 0.9666, 0.1005, 0.2822], ["O", 0.856, 0.5797, 0.9394], ["O", 0.6456, 0.7234, 0.7523], ["O", 0.4837, 0.2792, 0.7302], ["O", 0.0948, 0.503, 0.9345], ["O", 0.0183, 0.5245, 0.5848], ["O", 0.4677, 0.3598, 0.0415], ["Si", 0.5352, 0.9851, 0.6305], ["O", 0.9043, 0.8081, 0.1064], ["O", 0.3229, 0.6893, 0.2728], ["O", 0.1858, 0.7089, 0.9297], ["O", 0.858, 0.1137, 0.6506], ["O", 0.828, 0.0919, 0.9614], ["Si", 0.4428, 0.4773, 0.9731], ["Si", 0.7292, 0.1532, 0.681], ["Si", 0.8511, 0.5662, 0.3249], ["Ta", 0.1455, 0.8613, 0.8774], ["O", 0.3495, 0.6143, 0.4785], ["O", 0.1206, 0.7335, 0.5241], ["Si", 0.5113, 0.4126, 0.7254], ["Ta", 0.0011, 0.0987, 0.581], ["O", 0.6276, 0.3915, 0.2045], ["Si", 0.699, 0.3809, 0.5624], ["O", 0.7149, 0.2073, 0.8078], ["Si", 0.4028, 0.1685, 0.7295], ["O", 0.5434, 0.9292, 0.5061], ["O", 0.1018, 0.7672, 0.222], ["O", 0.7151, 0.5677, 0.3004], ["Si", 0.3963, 0.1389, 0.2401], ["O", 0.639, 0.9081, 0.2988], ["O", 0.9412, 0.4289, 0.7763], ["Si", 0.9616, 0.7637, 0.2219], ["O", 0.9185, 0.0709, 0.4323], ["O", 0.4909, 0.5329, 0.3207], ["O", 0.2007, 0.1505, 0.9214], ["O", 0.2686, 0.1956, 0.7103], ["O", 0.4412, 0.0854, 0.6263], ["O", 0.7064, 0.9437, 0.0804], ["O", 0.3116, 0.5092, 0.9489], ["Ta", 0.8614, 0.9413, 0.0194], ["O", 0.2345, 0.5794, 0.6515], ["O", 0.8265, 0.4309, 0.5761], ["O", 0.471, 0.7458, 0.8946], ["Si", 0.5135, 0.7629, 0.7637], ["Ta", 0.1496, 0.5684, 0.5111], ["Si", 0.5682, 0.3, 0.1182], ["O", 0.6579, 0.2369, 0.0322], ["O", 0.8711, 0.6355, 0.443], ["O", 0.6341, 0.4393, 0.6702], ["O", 0.0914, 0.2116, 0.5062], ["O", 0.5135, 0.7437, 0.3895], ["O", 0.2104, 0.4086, 0.47], ["Ta", 0.1854, 0.2734, 0.3883]]}, "structure_after_r2scan": {"lattice_angstrom": [[11.752, 0.313, 0.089], [0.313, 11.918, -0.251], [0.089, -0.251, 11.406]], "sites_fractional": [["O", 0.0838, 0.8062, 0.7347], ["O", 0.706, 0.2324, 0.5661], ["O", 0.8411, 0.6067, 0.7128], ["O", 0.5119, 0.2295, 0.1987], ["O", 0.6593, 0.6839, 0.977], ["O", 0.825, 0.8226, 0.8873], ["Si", 0.0482, 0.8215, 0.6011], ["Si", 0.4168, 0.6466, 0.3606], ["Ta", 0.5682, 0.9374, 0.1586], ["Si", 0.9784, 0.3699, 0.2263], ["Si", 0.1811, 0.1121, 0.7913], ["Si", 0.1868, 0.6537, 0.2416], ["Si", 0.6187, 0.4731, 0.3172], ["O", 0.1467, 0.5741, 0.3446], ["O", 0.92, 0.2482, 0.2268], ["O", 0.2164, 0.9765, 0.78], ["Si", 0.9051, 0.4916, 0.657], ["O", 0.978, 0.4185, 0.0992], ["O", 0.9033, 0.4441, 0.3241], ["Ta", 0.9428, 0.4405, 0.934], ["O", 0.5148, 0.7937, 0.1257], ["O", 0.5147, 0.4868, 0.8521], ["O", 0.2608, 0.924, 0.9921], ["Si", 0.1912, 0.5799, 0.9738], ["O", 0.9091, 0.634, 0.225], ["O", 0.644, 0.4021, 0.4344], ["O", 0.4194, 0.715, 0.6795], ["O", 0.0781, 0.949, 0.5628], ["O", 0.0225, 0.9209, 0.9426], ["O", 0.0597, 0.1331, 0.7314], ["Ta", 0.3314, 0.0625, 0.9914], ["Si", 0.7684, 0.2075, 0.9305], ["O", 0.9392, 0.014, 0.1494], ["Ta", 0.7659, 0.686, 0.8485], ["O", 0.4783, 0.9985, 0.0363], ["O", 0.4704, 0.0346, 0.2664], ["O", 0.8972, 0.8248, 0.3489], ["O", 0.1893, 0.5871, 0.116], ["Si", 0.5269, 0.7078, 0.0128], ["O", 0.4398, 0.4941, 0.6342], ["O", 0.3186, 0.1447, 0.1353], ["O", 0.8575, 0.3057, 0.9417], ["O", 0.4176, 0.1309, 0.8701], ["Si", 0.8452, 0.772, 0.4679], ["O", 0.1297, 0.1302, 0.2898], ["O", 0.7099, 0.7946, 0.4882], ["O", 0.6664, 0.0317, 0.6544], ["O", 0.911, 0.8174, 0.5823], ["Si", 0.3639, 0.6069, 0.6211], ["O", 0.1065, 0.3494, 0.2774], ["O", 0.5076, 0.9059, 0.7383], ["Si", 0.5948, 0.8361, 0.4226], ["O", 0.4708, 0.5948, 0.0523], ["O", 0.3386, 0.2164, 0.3523], ["Ta", 0.9796, 0.1087, 0.2712], ["O", 0.8425, 0.5628, 0.9373], ["O", 0.637, 0.7191, 0.7515], ["O", 0.4573, 0.3023, 0.7367], ["O", 0.0853, 0.5128, 0.9243], ["O", 0.0179, 0.5192, 0.58], ["O", 0.4719, 0.3741, 0.0386], ["Si", 0.5396, 0.9896, 0.6358], ["O", 0.9056, 0.8109, 0.1104], ["O", 0.3178, 0.6868, 0.2716], ["O", 0.1885, 0.7074, 0.9259], ["O", 0.8661, 0.1014, 0.6457], ["O", 0.8275, 0.0834, 0.9524], ["Si", 0.438, 0.4871, 0.9717], ["Si", 0.7352, 0.1443, 0.6681], ["Si", 0.8466, 0.5695, 0.3267], ["Ta", 0.1545, 0.8594, 0.8781], ["O", 0.3427, 0.6204, 0.4798], ["O", 0.1106, 0.7251, 0.5169], ["Si", 0.5115, 0.4217, 0.7257], ["Ta", 0.01, 0.0939, 0.5764], ["O", 0.6367, 0.3969, 0.1971], ["Si", 0.7047, 0.3679, 0.5557], ["O", 0.7167, 0.203, 0.7979], ["Si", 0.4002, 0.1832, 0.743], ["O", 0.5274, 0.9267, 0.5101], ["O", 0.0921, 0.759, 0.2355], ["O", 0.7103, 0.5691, 0.3097], ["Si", 0.41, 0.1549, 0.2411], ["O", 0.6348, 0.8866, 0.3025], ["O", 0.9455, 0.4164, 0.7648], ["Si", 0.9527, 0.7609, 0.2292], ["O", 0.9304, 0.0823, 0.4222], ["O", 0.4902, 0.5314, 0.3216], ["O", 0.1937, 0.1431, 0.9297], ["O", 0.2652, 0.19, 0.7183], ["O", 0.4556, 0.1, 0.6402], ["O", 0.7107, 0.9497, 0.0855], ["O", 0.3063, 0.5033, 0.9358], ["Ta", 0.8646, 0.9374, 0.0163], ["O", 0.2341, 0.5859, 0.6571], ["O", 0.8294, 0.4181, 0.5667], ["O", 0.4634, 0.7595, 0.8996], ["Si", 0.5085, 0.7749, 0.7666], ["Ta", 0.1512, 0.5638, 0.5129], ["Si", 0.5728, 0.3101, 0.1106], ["O", 0.6629, 0.2406, 0.0231], ["O", 0.8675, 0.6364, 0.4501], ["O", 0.6387, 0.4177, 0.6733], ["O", 0.1009, 0.2069, 0.51], ["O", 0.506, 0.7387, 0.396], ["O", 0.2131, 0.4049, 0.4784], ["Ta", 0.1881, 0.2718, 0.3923]]}, "run_times": ["r²SCAN and HSE06 on the channel's crystal in our DFT code (4 atoms): 11 s on 16 vCPUs (Intel Xeon).", "melt, quench and vibrations of the glass with PET-MAD, 6 runs (107 atoms): 2,480 to 3,565 s each on 4 vCPUs (AMD EPYC).", "r²SCAN relaxation of the glass in our DFT code, 6 runs (107 atoms): 156 to 542 s each on 16 vCPUs (Intel Xeon).", "levels of the glass in our DFT code, once with HSE06 and twice with dielectric-dependent PBE0, 6 runs (107 atoms): 221 to 719 s each on 16 vCPUs (AMD EPYC, Intel Xeon).", "melt and quench of the insulator on the channel with PET-MAD, 10 runs (303 atoms): 1,310 to 4,990 s each on 16 vCPUs (AMD EPYC).", "r²SCAN relaxation of the stack in our DFT code, 10 runs (393 atoms): 398 to 1,501 s each on 16 vCPUs (AMD EPYC, Intel Xeon)."]}